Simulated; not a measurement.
{"title": "SiH₃CH₃(g) → SiH₂CH₃* + H*, at the two atoms of one dimer (bare Si and bare Si) on Si₀.₇₅Ge₀.₂₅(001)-2×1, strained to the lattice of Si (−1.0%)", "sort": "dissociative adsorption", "process": "epitaxy on Si₀.₇₅Ge₀.₂₅ from the vapour, or its doping, pretreatment or contamination", "equation": "SiH₃CH₃(g) → SiH₂CH₃* + H*", "surface": "Si₀.₇₅Ge₀.₂₅(001)-2×1, strained to the lattice of Si (−1.0%): rows of dimers, eight to a cell. It is clean. The site is the two atoms of one dimer (Si and Si), which are bare. In the equation, * marks a group on the surface.", "molecules": ["methylsilane"], "series": [{"series": "dissociative adsorption, as the crystal changes (reaction: SiH₃CH₃(g) → SiH₂CH₃* + H*; face: (001)-2×1; cover of the other sites: none; strain: that of growth on Si; at the two atoms of one dimer (bare Si and bare Si))", "what_changes": "the crystal", "here": "Si₀.₇₅Ge₀.₂₅"}, {"series": "dissociative adsorption, as the reaction changes (crystal: Si₀.₇₅Ge₀.₂₅; face: (001)-2×1; cover of the other sites: none; strain: that of growth on Si; at the two atoms of one dimer (bare Si and bare Si))", "what_changes": "the reaction", "here": "SiH₃CH₃(g) → SiH₂CH₃* + H*"}, {"series": "dissociative adsorption, as the site's atoms change (reaction: SiH₃CH₃(g) → SiH₂CH₃* + H*; crystal: Si₀.₇₅Ge₀.₂₅; face: (001)-2×1; cover of the other sites: none; site: the two atoms of one dimer; strain: that of growth on Si)", "what_changes": "the site's atoms", "here": "at the two atoms of one dimer (bare Si and bare Si)"}, {"series": "dissociative adsorption, as the strain changes (reaction: SiH₃CH₃(g) → SiH₂CH₃* + H*; crystal: Si₀.₇₅Ge₀.₂₅; face: (001)-2×1; cover of the other sites: none; at the two atoms of one dimer (bare Si and bare Si))", "what_changes": "the strain", "here": "that of growth on Si"}], "method": {"slab": "The slab has 7 atomic layers, and was built, before its strain, at the weighted mean of the r²SCAN+rVV10 lattice constants of Si and Ge. Its atoms are in one fixed random arrangement, apart from the site's, and other arrangements would give other values. Its lowest two layers are held, as is the underside's ending of H. The top's reconstruction and cover were chosen, and weren't tested against others. For this record DFT relaxed all but the 64 held atoms of the slab's 144 (Ge₂₇Si₈₅H₃₂), in a periodic cell of 15.37 by 15.37 Å at 90° (2.36 nm²) that is 27.5 Å high.", "dft": "Plane-wave PAW DFT in our DFT code, with a cutoff of 510 eV (around which the plane waves fade out), the single k-point (0.25, 0.25), Gaussian smearing of 0.02 eV and a dipole correction. Each gas is one molecule in a box, at the same cutoff. Structures were converged on r²SCAN+rVV10's own forces, to 0.03 eV/Å unless a doubt says otherwise, by our optimiser, in which a learned potential only chooses the next point. Each energy is then a single point with a search for lower electronic states, magnetic ones included. The values in HSE06-D3(BJ), rev-vdW-DF2 and RPBE are such single points on r²SCAN+rVV10's structures, and not those methods' own minima or saddles. RPBE has no dispersion term, so can put a state that dispersion binds, as it does a large adsorbed molecule, far too high.", "search": "Paths were searched with the potential PET-MAD (PET-MAD-S 1.6, learned from r²SCAN without spin), with D3(BJ) added. From 2 choices of reacting atoms it relaxed 218 poses with the bonds half made, tried to climb from 36 of them to saddles, and drove the bonds from 20 other starts, and found 14 paths, repeats included. Some of those tries were on this slab with its other bare atoms of group IV capped by H, since the potential can let them catch the fragments. A saddle from there was only a first guess on the bare slab. 2 of the lowest paths were then tried in DFT. The record gives one that runs downhill from the gas if there is one, and otherwise the lowest, preferring those without side reactions. Each saddle has a negative curvature in DFT, and was followed down on both sides. A lower path, or another reaction altogether, may exist. Any barrier between the gas and the path's start wasn't searched for in DFT.", "zero_point_terms": "They are harmonic, from the vibrations of 14 atoms at and around the reacting bonds, with all the others held. Each is for r²SCAN+rVV10's own states, and needn't suit a method whose value is between others. ", "warnings": "The optimiser's points go through the program's interface for dynamics, which can warn of a trajectory's energy whenever the search jumps to an unrelated structure. A real change of electronic state at a given structure shows against its single point, and is then listed as a doubt."}, "known_errors": ["This sort of step missed our check against measurements. Against 3 measured activation energies of hydrides' and HCl's sticking on Si(001) and Ge(001), with zero-point terms added and the lowest of our mechanisms for each, r²SCAN+rVV10 was off by 0.33 eV on average (98% of their mean size), and too low in each. On the same structures the error was 0.26 eV (77%) in HSE06-D3(BJ), 0.21 eV (62%) in rev-vdW-DF2, 0.19 eV (57%) in RPBE. An apparent activation energy of sticking is only a rough measure of the saddle's energy from the gas.", "In 94 random steps of this kind, a second search with two to four times the tries found a path more than 0.1 eV lower, or one with no barrier, in 6, where barriers averaged 1.0 eV. Six slower ones hadn't ended, and neither search can find a mechanism that wasn't among its routes.", "On our structures, mostly of non-metals, VASP's single points repeated 133 of r²SCAN+rVV10's barriers to 0.008 eV on average (1% of their mean size), and 159 reaction energies to 0.012 eV (1%). A finer k-mesh moved such values by under 0.01 eV on average (under 1%), and by 0.17 eV at most.", "Energies are electronic ones, extrapolated to no smearing, with no zero-point, thermal or entropy terms and no spin–orbit coupling. They hold for this slab and coverage, and the slab's size wasn't varied for this case."], "reacting_bonds": {"site_and_mechanism": "SiH₂CH₃ goes to a surface Si atom and H to the other", "bonds_to_form": ["Si145–Si12", "H150–Si11"], "bonds_to_break": ["Si145–H150"]}, "outcome": "One saddle was found on the path.", "values": [{"quantity": "barrier", "definition": "The energy of the saddle less that of the adsorbed complex. The path itself starts 0.13 eV above the latter, and no barrier between those two was calculated.", "eV": {"r²SCAN+rVV10": 0.41, "HSE06-D3(BJ)": 0.46, "rev-vdW-DF2": 0.47, "RPBE": 0.28}, "agreement": "The slab's 3 methods with dispersion span 0.06 eV, or 15% of r²SCAN+rVV10's value.", "zero_point_term_to_add_eV": {"r²SCAN+rVV10": -0.02}}, {"quantity": "saddle's energy from the gas", "definition": "The energy of the saddle less that of the reactants apart. It's negative where the saddle lies below the gas's level.", "eV": {"r²SCAN+rVV10": -0.26, "HSE06-D3(BJ)": -0.33, "rev-vdW-DF2": -0.11, "RPBE": 0.35}, "agreement": "The slab's 3 methods with dispersion agree on the sign, and span 0.22 eV, or 85% of r²SCAN+rVV10's value. RPBE, without dispersion, has the opposite sign to r²SCAN+rVV10.", "zero_point_term_to_add_eV": {"r²SCAN+rVV10": 0.01}}, {"quantity": "reverse barrier", "definition": "The energy of the saddle less that of the path's end.", "eV": {"r²SCAN+rVV10": 2.02, "HSE06-D3(BJ)": 2.03, "rev-vdW-DF2": 1.93, "RPBE": 1.92}, "agreement": "The slab's 3 methods with dispersion span 0.10 eV, or 5% of r²SCAN+rVV10's value.", "zero_point_term_to_add_eV": {"r²SCAN+rVV10": -0.04}}, {"quantity": "largest rise", "definition": "Each method's own largest rise from one state to a later one, between the reactants and the products, among the states that it calculated. In r²SCAN+rVV10 it's from the adsorbed complex to the saddle.", "eV": {"r²SCAN+rVV10": 0.41, "HSE06-D3(BJ)": 0.46, "rev-vdW-DF2": 0.47, "RPBE": 0.35}, "agreement": "The slab's 3 methods with dispersion span 0.06 eV, or 15% of r²SCAN+rVV10's value.", "zero_point_term_to_add_eV": {"r²SCAN+rVV10": -0.02}}, {"quantity": "adsorption energy", "definition": "The energy of the adsorbed complex less that of the reactants apart. It's negative where the gas binds, before it reacts. Only places near the reacting sites were searched.", "eV": {"r²SCAN+rVV10": -0.67, "HSE06-D3(BJ)": -0.79, "rev-vdW-DF2": -0.58, "RPBE": 0.07}, "agreement": "The slab's 3 methods with dispersion agree on the sign, and span 0.21 eV, or 31% of r²SCAN+rVV10's value. RPBE, without dispersion, has the opposite sign to r²SCAN+rVV10.", "zero_point_term_to_add_eV": {"r²SCAN+rVV10": 0.03}}, {"quantity": "reaction energy", "definition": "The energy of the path's end less that of the reactants apart. It's negative where the step releases energy. The product is the minimum in which this path ends, and may not be the lowest.", "eV": {"r²SCAN+rVV10": -2.28, "HSE06-D3(BJ)": -2.36, "rev-vdW-DF2": -2.05, "RPBE": -1.57}, "agreement": "The slab's 3 methods with dispersion agree on the sign, and span 0.31 eV, or 14% of r²SCAN+rVV10's value. RPBE, without dispersion, has the same sign as r²SCAN+rVV10.", "zero_point_term_to_add_eV": {"r²SCAN+rVV10": 0.04}}], "rate_constants": {"about": "log₁₀ of rates in s⁻¹ over one saddle at one site, by harmonic transition-state theory. Each takes its method's energies, and r²SCAN+rVV10's quantum vibrations of the atoms that the zero-point terms cover, with those under 50 cm⁻¹ raised to that. The spread is that of the methods with dispersion. It isn't the whole error, since tunnelling, other paths, anharmonic motion and the other atoms' entropy are left out. None is given where a barrier is too low for the theory, or from a molecule that the method binds by under 3kT. They haven't been checked against measurements, and aren't rates of growth or etching.", "tables": [{"of": "From the gas over the saddle. It's for a free site and an ideal gas at 1 Torr, and holds while adsorbed molecules mostly desorb again. None is given where they would mostly fill the site.", "rates": [{"celsius": 400, "log10_per_second": {"r²SCAN+rVV10": 3.4, "HSE06-D3(BJ)": 3.9, "rev-vdW-DF2": 2.3, "RPBE": -1.2}, "spread_in_decades": 1.6}, {"celsius": 600, "log10_per_second": {"r²SCAN+rVV10": 3.1, "HSE06-D3(BJ)": 3.5, "rev-vdW-DF2": 2.2, "RPBE": -0.4}, "spread_in_decades": 1.3}, {"celsius": 800, "log10_per_second": {"r²SCAN+rVV10": 2.9, "HSE06-D3(BJ)": 3.3, "rev-vdW-DF2": 2.3, "RPBE": 0.1}, "spread_in_decades": 1.0}, {"celsius": 1000, "log10_per_second": {"r²SCAN+rVV10": 2.9, "HSE06-D3(BJ)": 3.2, "rev-vdW-DF2": 2.3, "RPBE": 0.5}, "spread_in_decades": 0.9}]}, {"of": "From the adsorbed complex over the saddle. The molecule can desorb instead, so this doesn't rank gases by how readily they react. ", "rates": [{"celsius": 400, "log10_per_second": {"r²SCAN+rVV10": 9.5, "HSE06-D3(BJ)": 9.1, "rev-vdW-DF2": 9.1, "RPBE": null}, "spread_in_decades": 0.4}, {"celsius": 600, "log10_per_second": {"r²SCAN+rVV10": 10.2, "HSE06-D3(BJ)": 9.9, "rev-vdW-DF2": 9.9, "RPBE": null}, "spread_in_decades": 0.3}, {"celsius": 800, "log10_per_second": {"r²SCAN+rVV10": 10.6, "HSE06-D3(BJ)": 10.4, "rev-vdW-DF2": 10.4, "RPBE": null}, "spread_in_decades": 0.2}, {"celsius": 1000, "log10_per_second": {"r²SCAN+rVV10": 10.9, "HSE06-D3(BJ)": 10.7, "rev-vdW-DF2": 10.7, "RPBE": null}, "spread_in_decades": 0.2}]}, {"of": "Backwards from the path's end over the saddle.", "rates": [{"celsius": 400, "log10_per_second": {"r²SCAN+rVV10": -2.2, "HSE06-D3(BJ)": -2.2, "rev-vdW-DF2": -1.5, "RPBE": -1.4}, "spread_in_decades": 0.7}, {"celsius": 600, "log10_per_second": {"r²SCAN+rVV10": 1.3, "HSE06-D3(BJ)": 1.2, "rev-vdW-DF2": 1.8, "RPBE": 1.9}, "spread_in_decades": 0.6}, {"celsius": 800, "log10_per_second": {"r²SCAN+rVV10": 3.4, "HSE06-D3(BJ)": 3.4, "rev-vdW-DF2": 3.9, "RPBE": 3.9}, "spread_in_decades": 0.5}, {"celsius": 1000, "log10_per_second": {"r²SCAN+rVV10": 4.9, "HSE06-D3(BJ)": 4.9, "rev-vdW-DF2": 5.3, "RPBE": 5.3}, "spread_in_decades": 0.4}]}]}, "notes": ["HSE06-D3(BJ)'s values are less sure, since the program warned of the surface before the step, the saddle, the path's end and the adsorbed complex (dispersion reference change)."], "states": {"about": "All of these are r²SCAN+rVV10's, unless a key names another method. An atom's number is its place in the cell, and a bonded neighbour is any atom within about 1.3 times the sum of the covalent radii, which at a saddle can be a mere contact. Energies count from the surface before the step, with any arriving gas far away. An imaginary wavenumber is from DFT's curvature along a direction that the optimiser's model gave, so its size is a lower limit. Stiff vibrations are the harmonic ones above 1300 cm⁻¹, of the atoms around the reacting bonds alone. Bader's charges are left out where their basins were doubtful, and on a slab with covalent bonds between like atoms, where their signs can mislead. Löwdin's are on another scale, and are too positive by the electrons that their orbitals miss, as their mean shows. A slab's gap and edges are those of the whole thin slab at its k-points, surface states and underside included, so they aren't the material's own. Those points omit Γ, so they can overstate even the slab's gap, and serve only to compare states. Where a molecule has no bound empty level, its LUMO is a state of its box. The dipole is the whole cell's, and is positive where its positive end is on top.", "in_order": [{"state": "the surface before the step", "is": "a minimum", "bonded_neighbours_Å": {"Si11": "Si27 2.32, Si12 2.33, Ge23 2.36", "Si12": "Si11 2.33, Si28 2.38, Si24 2.38"}, "loewdin_charges_e": {"Si11": 0.25, "Si12": -0.13, "mean of all atoms": 0.04}, "gap_eV": {"r²SCAN+rVV10": 0.7, "HSE06-D3(BJ)": 1.08}, "band_edges_from_the_vacuum_eV": {"r²SCAN+rVV10": {"highest_filled": -5.34, "lowest_empty": -4.65}, "HSE06-D3(BJ)": {"highest_filled": -5.5, "lowest_empty": -4.42}}, "dipole_e_Å": -0.27}, {"state": "the arriving gas", "is": "a molecule of SiCH₆", "lengths_Å": {"Si145–H150": 1.48}, "stiff_vibrations_per_cm": [1457, 1458, 2216, 2217, 2221, 3039, 3117, 3118], "bonded_neighbours_Å": {"Si145": "H152 1.48, H151 1.48, H150 1.48, C146 1.87", "H150": "Si145 1.48"}, "loewdin_charges_e": {"Si145": 0.74, "H150": -0.1, "mean of all atoms": 0.04}, "homo_lumo_gap_eV": {"r²SCAN+rVV10": 8.06, "HSE06-D3(BJ)": 8.33}}, {"state": "the adsorbed complex", "is": "a minimum off the path, the lowest that was found with the gas whole, which may lie at another site", "energy_eV": -0.67, "lengths_Å": {"Si145–H150": 1.57, "H150–Si8": 1.73, "Si145–Si8": 3.07}, "stiff_vibrations_per_cm": [1430, 1433, 1848, 2241, 2268, 3025, 3109, 3118], "bonded_neighbours_Å": {"Si8": "H150 1.73, Si24 2.34, Si20 2.35, Ge7 2.49", "Si145": "H152 1.48, H151 1.48, H150 1.57, C146 1.85", "H150": "Si145 1.57, Si8 1.73"}, "loewdin_charges_e": {"Si8": 0.24, "Si145": 0.86, "H150": -0.1, "mean of all atoms": 0.04}, "gap_eV": {"r²SCAN+rVV10": 0.72, "HSE06-D3(BJ)": 1.1}, "dipole_e_Å": 0.15, "other_bonds_since_the_reactants": "Si8–H150 formed"}, {"state": "the path's start", "is": "a minimum", "energy_eV": -0.54, "lengths_Å": {"Si145–Si12": 3.74, "H150–Si11": 1.77, "Si145–H150": 1.56}}, {"state": "the saddle", "is": "a saddle", "energy_eV": -0.26, "lengths_Å": {"Si145–Si12": 2.78, "H150–Si11": 1.59, "Si145–H150": 1.75}, "angles_deg": {"H150–Si145–Si12": 81, "Si145–H150–Si11": 115}, "imaginary_wavenumber_per_cm": 149, "stiff_vibrations_per_cm": [1432, 1447, 1758, 2122, 2200, 3016, 3094, 3131], "bonded_neighbours_Å": {"Si11": "H150 1.59, Si27 2.35, Si12 2.39, Si145 2.82, Ge23 2.39", "Si12": "Si28 2.36, Si24 2.37, Si11 2.39, Si145 2.78", "Si145": "H151 1.48, H152 1.50, H150 1.75, C146 1.86, Si12 2.78, Si11 2.82", "H150": "Si11 1.59, Si145 1.75"}, "loewdin_charges_e": {"Si11": 0.23, "Si12": -0.18, "Si145": 0.81, "H150": -0.05, "mean of all atoms": 0.04}, "gap_eV": {"r²SCAN+rVV10": 0.73, "HSE06-D3(BJ)": 1.1}, "dipole_e_Å": 0.06}, {"state": "the path's end", "is": "a minimum", "energy_eV": -2.28, "lengths_Å": {"Si145–Si12": 2.34, "H150–Si11": 1.49, "Si145–H150": 4.12}, "stiff_vibrations_per_cm": [1448, 1450, 2156, 2160, 2195, 3021, 3097, 3107], "bonded_neighbours_Å": {"Si11": "H150 1.49, Si27 2.35, Si12 2.40, Ge23 2.40", "Si12": "Si145 2.34, Si28 2.36, Si24 2.36, Si11 2.40", "Si145": "H152 1.49, H151 1.49, C146 1.87, Si12 2.34", "H150": "Si11 1.49"}, "loewdin_charges_e": {"Si11": 0.18, "Si12": 0.01, "Si145": 0.62, "H150": -0.04, "mean of all atoms": 0.04}, "gap_eV": {"r²SCAN+rVV10": 0.73, "HSE06-D3(BJ)": 1.11}, "dipole_e_Å": -0.09}]}, "structures": {"about": "Positions in Å of the reacting groups and the atoms that hold them, with the vacuum along +z. The slab is periodic in its plane, so two bonded atoms may be printed a cell apart. The minima and saddles are r²SCAN+rVV10's.", "the path's start": "Si11 8.66 7.74 14.87; Si12 10.98 7.69 15.45; Ge23 7.81 5.69 14.01; Si24 11.43 5.87 13.97; Si27 7.86 9.73 13.94; Si28 11.43 9.48 13.95; Si145 8.15 7.61 17.90; C146 9.06 9.07 18.58; H147 9.21 8.92 19.65; H148 10.03 9.17 18.10; H149 8.49 9.99 18.43; H150 7.79 7.89 16.40; H151 8.89 6.33 17.90; H152 6.79 7.44 18.46", "the saddle": "Si11 8.57 7.73 14.93; Si12 10.92 7.70 15.31; Ge23 7.81 5.67 13.99; Si24 11.43 5.83 13.96; Si27 7.86 9.74 13.94; Si28 11.44 9.54 13.92; Si145 9.38 7.56 17.63; C146 10.28 9.03 18.33; H147 10.02 9.13 19.39; H148 11.36 8.92 18.21; H149 9.97 9.94 17.82; H150 8.10 7.77 16.45; H151 9.94 6.19 17.68; H152 8.12 7.46 18.44", "the path's end": "Si11 8.42 7.75 15.17; Si12 10.82 7.69 15.16; Ge23 7.82 5.74 14.02; Si24 11.42 5.79 13.91; Si27 7.86 9.68 13.96; Si28 11.43 9.56 13.87; Si145 12.00 7.80 17.18; C146 11.96 9.53 17.89; H147 12.47 9.56 18.86; H148 12.47 10.22 17.23; H149 10.93 9.88 18.03; H150 7.92 7.77 16.58; H151 13.40 7.39 16.88; H152 11.43 6.80 18.14"}, "run_times": ["relaxations with the learned potential PET-MAD and D3(BJ) (144 atoms): 29 s on 8 vCPUs (Intel Xeon).", "r²SCAN+rVV10 relaxation in our DFT code, with the learned potential PET-MAD choosing the steps, 6 runs (144 to 152 atoms): 51 to 279 s each on 16 vCPUs (AMD EPYC).", "r²SCAN+rVV10 single point in our DFT code, with a search for lower electronic states, 9 runs (144 to 152 atoms): 150 to 321 s each on 16 vCPUs (AMD EPYC).", "search for the step's paths with the learned potential PET-MAD and D3(BJ), 2 runs (152 to 166 atoms): 3,526 to 3,550 s each on 16 vCPUs (AMD EPYC).", "r²SCAN+rVV10 relaxation of a molecule in our DFT code, with the learned potential PET-MAD choosing the steps (8 atoms): 19 s on 8 vCPUs (AMD EPYC).", "r²SCAN+rVV10 single point of a molecule in our DFT code, with a search for lower electronic states (8 atoms): 18 s on 8 vCPUs (AMD EPYC).", "r²SCAN+rVV10 search for saddles and their ends in our DFT code, with the learned potential PET-MAD choosing the steps (152 atoms): 839 s on 16 vCPUs (AMD EPYC).", "rev-vdW-DF2 single point of a molecule in our DFT code, with a search for lower electronic states (8 atoms): 14 s on 8 vCPUs (AMD EPYC).", "RPBE single point of a molecule in our DFT code, with a search for lower electronic states (8 atoms): 9 s on 8 vCPUs (AMD EPYC).", "HSE06-D3(BJ) single point of a molecule in our DFT code, with a search for lower electronic states (8 atoms): 14 s on 8 vCPUs (AMD EPYC).", "rev-vdW-DF2 single point in our DFT code, with a search for lower electronic states (144 atoms): 76 s on 16 vCPUs (AMD EPYC).", "RPBE single point in our DFT code, with a search for lower electronic states (144 atoms): 84 s on 16 vCPUs (AMD EPYC).", "HSE06-D3(BJ) single point in our DFT code, with a search for lower electronic states (144 atoms): 30 s on one H200.", "rev-vdW-DF2 single points on 3 structures in our DFT code, with a search for lower electronic states (152 atoms): 291 s on 16 vCPUs (AMD EPYC).", "RPBE single points on 3 structures in our DFT code, with a search for lower electronic states (152 atoms): 216 s on 16 vCPUs (AMD EPYC).", "HSE06-D3(BJ) single points on 3 structures in our DFT code, with a search for lower electronic states (152 atoms): 92 s on one H200.", "r²SCAN+rVV10 force constants by finite differences in our DFT code, 4 runs (144 to 152 atoms): 445 to 1,437 s each on 16 vCPUs (AMD EPYC).", "r²SCAN+rVV10 force constants by finite differences in our DFT code (8 atoms): 98 s on 8 vCPUs (AMD EPYC)."]}